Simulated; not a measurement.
{"formula": "Pb2O3", "space_group": "Pmn2_1", "property": "elastic stiffness", "method": {"name": "r²SCAN, from the stresses under small strains with the atoms relaxed, at 0 K", "program": "dft", "known_error": "In our tests of r²SCAN on semiconductors and insulators without moments, the bulk modulus was typically 6% from the measured one (167 crystals), and the shear modulus 4%, mostly too high (57). The strained cells have tetrahedra with Blöchl's correction."}, "notes": ["The values leave out spin–orbit coupling."], "caution": "Some of these results are doubtful; see the notes after them.", "values": {"bulk_modulus_GPa": null, "shear_modulus_GPa": null, "young_modulus_GPa": null, "poisson_ratio": null, "elastically_stable": null, "elastic_constants_GPa": null, "density_g_per_cm3": 10.5}, "measured": ["Measured on Pb2O3 (P21/c): density 10.05 g/cm³ (298 K).", "Measured on Pb2O3 (monoclinic, P21/c): density 10.05 g/cm³."], "structure": {"cell": {"a": 3.529, "b": 7.31, "c": 5.673}, "sites": [["Pb", "2a", 0, 0.0997, 0], ["Pb", "2a", 0, 0.386, 0.4788], ["O", "2a", 0, 0.4066, 0.0392], ["O", "2a", 0, 0.8537, 0.2573], ["O", "2a", 0, 0.8619, 0.7504]], "relaxed_in": "r²SCAN", "starting_structure": "a calculated one from the Alexandria database"}, "ground_state": {"method": "r²SCAN", "program": "dft", "energy_above_hull_meV_per_atom": 93, "magnetic_order": "none"}, "notes_on_the_results": {"notes": ["A strain of about 1% moves atoms by up to 0.68 Å, and that cell ends about 25 meV per atom below the relaxed crystal. So the crystal is unstable, or only a small barrier keeps it from a lower structure, and there are no reliable elastic constants. Atoms of the site O1, counting that element's sites in the structure's order, move furthest, one of them roughly along c, under the strain ε₁ = −1%, ε₄ = +1.5% (x along a and y in the plane of a and b).", "A linear fit to the stresses all the same gives, in GPa, C₁₁ = 194, C₁₂ = 104, C₁₃ = 56.7, C₂₂ = 136, C₂₃ = 70.2, C₃₃ = 201, C₄₄ = 148, C₅₅ = 26.7, C₆₆ = 44.2 (atoms relaxed under strains of about 1%, x along a and y in the plane of a and b). Hill's mean of those gives a bulk modulus of 109 GPa and a shear modulus of 53.0 GPa. These numbers may be far off, and don't count as results.", "That fit includes the lower structure's stress, so its numbers aren't this crystal's.", "The remaining notes are on the crystal's structure and ground state.", "Another structure of this formula, one from the Materials Project in space group P2_1/c, lies 85 meV per atom below the crystal.", "In r²SCAN, a gap as narrow as this crystal's is often half the real one, or less."]}, "run_times": {"this_property": ["r²SCAN relaxation in a fixed cell for the elastic constants, 6 runs (10 atoms, 2,280 k-points): from 39 s to 1.9 min (both of those: 5 steps) on 16 vCPUs, summing to 8.0 min."]}}